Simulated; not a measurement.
{"formula": "Y2IrAl3", "space_group": "P6_3/mmc", "property": "orbital make-up of the electronic states", "method": {"name": "r²SCAN, with Löwdin's projections of the states", "program": "our DFT code", "known_error": "In our tests on 61 crystals, our DFT code and VASP agreed within 0.05 eV on a centre and 1 point on a share nine times in ten, but another choice of orbitals often changes a share by 10 to 60% of itself, and typically moves a centre by 0.1 eV, or by 0.3 for an early metal's d and 0.7 for a metal's p."}, "notes": ["Our DFT code projects the states on free atoms' orbitals, made orthogonal by Löwdin's method, and our own script averages over energy, so counts and shares are approximate.", "A shell's centre is the mean energy of the middle 80% of its filled states, over all its element's atoms, and its marks are the means around their 10% and 90% points. Its count includes its share of the bonds, so a formally empty shell has one too.", "Energies are from the Fermi level, and states are counted down to −12 eV, or −17 for Y 4d and Al 3p. A shell may have gaps between its marks, so its centre is a mean and needn't be a level. Weight in a distant band can pull a mark far out, and the centre too.", "Densities of states are of both spins, and are converged to about 5%, except beside narrow peaks and in dips. Those at the Fermi level are averaged over about 0.1 eV, so beside a steep edge they take in its tail.", "The rest of the states lies in shells that aren't named, such as most elements' outer s, or in no orbital, as between the atoms. Most metals' empty p shells aren't projected on, so their neighbours' counts and shares take in part of that weight.", "The d shell of Y is wide enough to take in part of the neighbours' states, so its weight in the filled states and at the Fermi level can be too high.", "These states are calculated without spin–orbit coupling, which would split Ir 5d."], "caution": "The crystal's structure or ground state is in some doubt; see the notes after the results.", "values": {"filled_shells": {"Y 4d": {"electrons_per_atom": 2.1, "centre_eV": -2.39, "lower_mark_eV": -5.8, "upper_mark_eV": -0.4}, "Ir 5d": {"electrons_per_atom": 8.0, "centre_eV": -3.09, "lower_mark_eV": -4.6, "upper_mark_eV": -1.7}, "Al 3p": {"electrons_per_atom": 2.3, "centre_eV": -3.25, "lower_mark_eV": -6.9, "upper_mark_eV": -0.8}}, "states_at_the_fermi_level_per_eV_per_atom": 0.32, "mean_states_per_eV_per_atom_in_ranges_from_the_fermi_level": {"−1.5 to 0 eV": 0.47, "−0.3 to 0 eV": 0.34, "0 to 0.3 eV": 0.41, "0 to 1.5 eV": 0.63}, "shares_at_the_fermi_level_percent": {"Y 4d": 47, "Al 3p": 25, "Ir 5d": 14, "the rest": 13}, "states_at_the_fermi_level_per_eV_per_atom_of_its_element": {"Y 4d": 0.46, "Ir 5d": 0.28, "Al 3p": 0.16}}, "structure": {"cell": {"a": 5.519, "c": 8.678}, "sites": [["Y", "4f", "1/3", "2/3", 0.0532], ["Ir", "2a", 0, 0, 0], ["Al", "6h", 0.8376, 0.6752, 0.25]], "relaxed_in": "r²SCAN", "starting_structure": "a calculated one from the Open Quantum Materials Database"}, "ground_state": {"method": "r²SCAN", "program": "our DFT code", "energy_above_hull_meV_per_atom": 0, "magnetic_order": "ferromagnetic"}, "notes_on_the_results": {"notes": ["Within 1.5 eV of the Fermi level the density of states, per eV and atom and averaged over about 0.1 eV, is highest (1.09) at +0.50 eV. It stays above half of that from +0.28 to +0.97 eV. Within 1.5 eV of the Fermi level it is lowest (0.32) at the Fermi level.", "The remaining notes are on the crystal's structure and ground state.", "DFT often gives a metal weak moments that the real one lacks, so this one's may not be real."]}, "run_times": {"this_property": ["Our DFT code, r²SCAN single point with density of states (12 atoms, 256 k-points, 1,568-point k-mesh for the density of states, spin-polarised): 28 s on 16 vCPUs (AMD EPYC)."]}}